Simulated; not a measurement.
{"formula": "V3O4F2", "space_group": "Pmn2_1", "property": "infrared spectrum", "method": {"name": "PBEsol+U (U = 2.4 eV on V), from the harmonic vibrations at Γ and the Born charges", "program": "dft", "known_error": "In our tests of r²SCAN on 200 measured infrared and Raman lines of 41 crystals, half of the frequencies were within 1.6% and nine in ten within 7%, soft ones worst, but no intensity was compared with a measurement; none of those tests was on a magnet or was in PBEsol+U."}, "notes": ["By symmetry, the optical modes are 9A2, seen in Raman spectra alone; and 17A1 + 8B1 + 17B2, seen in both Raman and infrared spectra.", "Only a few kinds of bond are examined in naming a mode's motion, so it may also stretch others.", "The lines are at their harmonic, transverse frequencies. Stability away from Γ wasn't calculated. Intensities are areas, averaged over directions and for a mole of the formula as it's written. A relative one has the largest as 100, and is null where symmetry forbids the line. Brackets give the direction of the field that is absorbed. Only the main shares of the kinetic energy are given.", "The remaining notes are on the crystal's structure and ground state.", "In our tests on oxides, the gap in r²SCAN with a U missed measured ones by 0.5 eV on average, and was about as often too wide as too narrow.", "r²SCAN+U can choose the wrong magnetic order, or give one to a crystal that really has none."], "caution": "Some of these results are doubtful; see the notes after them.", "structure": {"cell": {"a": 3.017, "b": 4.606, "c": 13.656}, "sites": [["V", "2a", 0, 0.1911, 0], ["V", "2a", 0, 0.2548, 0.3271], ["V", "2a", 0, 0.3034, 0.6513], ["O", "2a", 0, 0.5235, 0.0913], ["O", "2a", 0, 0.5521, 0.7566], ["O", "2a", 0, 0.9292, 0.8926], ["O", "2a", 0, 0.9911, 0.5653], ["F", "2a", 0, 0.5828, 0.4273], ["F", "2a", 0, 0.9253, 0.2254]], "relaxed_in": "r²SCAN+U (U = 1 eV on V)", "starting_structure": "a calculated one from the Materials Project"}, "values": {"infrared_active_lines": 42, "strongest_line_cm-1": null}, "ground_state": {"method": "r²SCAN+U", "program": "dft", "energy_above_hull_meV_per_atom": 16, "magnetic_order": "ferromagnetic"}, "notes_on_the_results": {"notes": ["In r²SCAN+U the gap is under 0.3 eV, so the crystal was relaxed again in PBEsol+U, with a U of 2.4 eV on V. These results are for that crystal, and the structure that is given is the one from which it began. The new cell is 0.5% smaller, and its gap on the k-mesh is 0.26 eV. In PBEsol+U the gap is only 0.25 eV, under the 0.3 eV that we ask of an infrared spectrum. So the spectrum's numbers are only as calculated, and none but the number of lines counts as a value.", "The second strongest line, at 529 cm⁻¹, is 100% as strong as the strongest, so a small error could make them change places.", "The Born charges, as means over directions and each element's atoms, are 3.93 for V, −2.18 for O and −1.54 for F. A line's dipole needn't follow from the mean Born charges, since their principal values run from 1.85 to 5.73 for V, from −4.28 to −0.63 for O and from −2.95 to −0.49 for F.", "The remaining notes are on the crystal's structure and ground state.", "Another structure of this formula, one from the Materials Project in space group Pmn2_1 too but with its atoms arranged differently, lies 15 meV per atom below the crystal."]}, "run_times": {"this_property": ["PBEsol+U single point, 5 runs (18 atoms, spin-polarised): from 20 s (24 k-points, light settings) to 71 s (192 k-points) on 4 vCPUs (Intel Xeon), summing to 2.8 min.", "PBEsol+U search for the lowest filling of the orbitals, 2 runs (18 atoms, 18 k-points, spin-polarised, light settings): 28 s to 7.5 min each on 4 vCPUs (Intel Xeon).", "PBEsol+U relaxation, 2 runs (18 atoms, spin-polarised): 19 s (192 k-points, 2 steps) and 23 s (112 k-points, 9 steps) on 16 vCPUs.", "PBEsol+U single point with band energies, 3 runs (18 atoms, 192 k-points, spin-polarised): from 17 s (bands at 151 k-points) to 58 s (bands at 27 k-points) on 16 vCPUs, summing to 1.9 min.", "PBEsol+U DFPT Γ-point phonons, permittivity and Born charges with their ground state (18 atoms, 192 k-points, further k-points of its own for the field's response, spin-polarised): 3.6 min on 16 vCPUs (AMD EPYC).", "Together these used 2.4 vCPU-hours."]}}